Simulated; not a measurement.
{"formula": "K2HfSb2O6", "space_group": "P-3m1", "property": "refractive index and optical absorption", "method": {"name": "r²SCAN+rVV10 by independent particles, moved to HSE06's gap, without excitons, local fields, phonons or spin–orbit coupling", "program": "dft", "known_error": "In our tests on 54 crystals with direct gaps over 1.2 eV, it missed the refractive index measured below the gap by 3% on average, while Abbe numbers were about a quarter too high, and absorption near the edge was often only half the measured."}, "notes": ["The onsets share the error of HSE06's gap. In our tests on 31 oxides and halides of Zn, Cd, Ga, In, Ge, Sn or Sb, HSE06's gap was nearly always narrower than the measured one, by 0.55 eV on average.", "The remaining notes are on the crystal's structure and ground state.", "The gap in r²SCAN+rVV10 is typically 20 to 30% too narrow, by our tests."], "caution": "Some of these results are doubtful; see the notes after them.", "values": {"refractive_index_at_long_wavelengths": 1.88, "electronic_permittivity": 3.52, "refractive_index_at_589_nm": 1.93, "refractive_index_at_589_nm_by_polarisation": {"across c": 1.96, "along c": 1.87}, "birefringence_at_long_wavelengths": 0.074, "birefringence_at_589_nm": 0.089, "abbe_number": 23, "onset_of_direct_absorption_at_1_per_μm_eV": 4.58, "onset_above_band_gap_eV": 0.61, "onset_of_direct_absorption_at_10_per_μm_eV": 4.63, "direct_absorption_at_589_nm_per_μm": 0, "efficiency_of_an_ideal_solar_cell_0.5_μm_thick_by_direct_absorption_percent": 0.0}, "structure": {"cell": {"a": 5.805, "c": 7.006}, "sites": [["K", "2d", "1/3", "2/3", 0.1602], ["Hf", "1a", 0, 0, 0], ["Sb", "2d", "1/3", "2/3", 0.6872], ["O", "6i", 0.1697, 0.8303, 0.8317]], "relaxed_in": "r²SCAN+rVV10", "starting_structure": "a calculated one from the Alexandria database"}, "ground_state": {"method": "r²SCAN+rVV10", "program": "dft", "energy_above_hull_meV_per_atom": 46, "magnetic_order": "none"}, "notes_on_the_results": {"notes": ["Every transition is moved up by 0.74 eV, which makes the least direct gap 4.58 eV, as in HSE06. The band gap in HSE06 is 3.97 eV, and without phonons nothing is absorbed between the two.", "The transition across r²SCAN+rVV10's least direct gap, at Γ, is allowed: its Kane energy 2|p|²/m is 3.55 eV, as a mean over polarisations (5.3 across c and 0.00 along c). That is summed over the 2 transitions within about 0.03 eV of the lowest.", "The polarisations' onsets lie close together: their spread, from where one reaches 1 per μm to where all do, is 0.08 eV.", "Up to 12 eV, the mean ε₂, smoothed by 0.1 eV, has peaks of 3.6 at 4.8 eV and 5.5 at 7.9 eV.", "Spin–orbit coupling, which is left out, narrows the least direct gap by 0.11 eV, and may move the onsets by as much.", "The remaining notes are on the crystal's structure and ground state.", "The crystal's relaxation began in space group C2/m with 11 atoms in the primitive cell, and ended within 0.03 Å of the higher symmetry of space group P-3m1."]}, "run_times": {"this_property": ["HSE06 single point with band energies (11 atoms, 36 k-points, bands at 4 k-points): 26 s on 16 vCPUs (Intel Xeon).", "r²SCAN+rVV10 single point with independent-particle optics (11 atoms, 84 k-points, 42-point k-mesh for the optics, 101 bands, k·p interpolation between the k-points): 78 s on 4 vCPUs (Intel Xeon).", "r²SCAN+rVV10 single point with independent-particle optics (11 atoms, 84 k-points, 1 k-point for the optics, 28 empty bands): 37 s on 4 vCPUs (Intel Xeon).", "Together these used 15 vCPU-minutes."]}}